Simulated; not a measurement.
{"formula": "La6Sb4O12Se3", "space_group": "Fd-3m", "property": "lattice thermal conductivity", "of": {"temperature_K": 600}, "method": {"name": "the phonons' Boltzmann equation with three-phonon, four-phonon and isotope scattering, and wave-like tunnelling between branches, on forces from r²SCAN", "program": "The DFT code, phono3py 4.13 and FourPhonon 1.3, with our own scripts for the force constants", "known_error": "In our tests near 300 K, some in PBEsol, crystals that were too anharmonic for this method or had imaginary modes came out at 0.3 to 4 times the measured value."}, "notes": ["The crystal is taken as perfectly ordered, and any mixing of its elements on one kind of site, as in a solid solution, would usually lower the conductivity, and greatly if their masses differ widely.", "An element's sites are numbered in the order in which the structure lists them.", "Wavevectors q are in the reciprocal axes of the conventional cell.", "The values leave out spin–orbit coupling.", "The remaining notes are on the crystal's structure and ground state.", "The gap in r²SCAN is typically 20 to 30% too narrow, by our tests."], "caution": "Some of these results are doubtful; see the notes after them.", "structure": {"origin_choice": 2, "cell": {"a": 15.487}, "sites": [["La", "48f", 0.3247, 0.125, 0.125], ["Sb", "32e", 0.2856, 0.2856, 0.2856], ["O", "96g", 0.0317, 0.0317, 0.8444], ["Se", "8a", 0.125, 0.125, 0.125], ["Se", "16d", 0.5, 0.5, 0.5]], "relaxed_in": "r²SCAN", "starting_structure": "a guess, made by putting other elements into another crystal's structure, and relaxing or resizing it with learned potentials"}, "values": {"conductivity_W_per_m_K": null}, "ground_state": {"method": "r²SCAN", "program": "dft", "energy_above_hull_meV_per_atom": 0, "magnetic_order": "none"}, "notes_on_the_results": {"notes": ["The conductivity isn't settled, since at 600 K the calculated widths of its phonons are on average 9.5% of their frequencies, and we trust this perturbation theory only up to 8%. Without four-phonon scattering, whose calculated rates are unsure once they are so high, the mean width would be 5.9%. The fitted force constants give no imaginary phonon.", "The solution itself came to 0.74 W/(m K), as a mean over directions. That and the figures below may be far off, and count as no values. In our tests, crystals that were too anharmonic mostly came out at 0.4 to 0.9 times their measured conductivities, but CuI at 4 times. The force constants were fitted to the forces in 24 randomly displaced supercells, with Born charges found by perturbation theory with r²SCAN.", "The heat capacity is 2.14 MJ/(m³ K). In displacements as large as classical thermal motion's, the cubic forces are 22% of the harmonic ones. The strongest bonds set that figure, which says little of a loosely held atom. Over all the modes, most of which carry little heat, the phonons' widths are on average 9.5% of their frequencies, and would be 5.9% without four-phonon scattering. Four-phonon collisions make 25% of the scattering of those that carry the heat.", "Half of the heat is carried by phonons below 41 cm⁻¹, and nine tenths below 174, in a spectrum that reaches 652 and whose widest gap runs from 195 to 233. Half is carried by free paths of over 3.9 nm, in modes that hold 0.83% of the heat capacity. Half is carried by phonons that are faster than 1.7 km/s, and half by those that live longer than 1.7 ps. These medians follow whichever modes still carry the heat, so more scattering can raise them.", "By frequency, in steps of 50 cm⁻¹ from zero, the shares of the heat are 57, 17, 14, 2, 1, 1, 0, 1 and 1%, with 5% above 450. By branch, counted from the lowest at each wavevector, the first 6 carry 8, 17, 11, 8, 6 and 4%, and the other 144 together 45%.", "These are the 8 modes with the largest shares of the heat on this mesh of 125 wavevectors, each with its number of equivalent wavevectors, its frequency, speed and lifetime, and their joint share: branch 2 at q = (1/5, 1/5, 1/5), ×8, 17 cm⁻¹, 2.2 km/s, 8.7 ps, 7.3%; branch 1 at q = (1/5, 1/5, 1/5), ×8, 17 cm⁻¹, 2.2 km/s, 8.7 ps, 7.3%; branch 4 at q = (3/5, 1/5, 1/5), ×24, 33 cm⁻¹, 2.1 km/s, 3.1 ps, 5.2%; branch 2 at q = (2/5, 0, 0), ×6, 20 cm⁻¹, 2.2 km/s, 8.3 ps, 5.1%; branch 3 at q = (2/5, 0, 0), ×6, 20 cm⁻¹, 2.2 km/s, 8.3 ps, 5.1%; branch 5 at q = (1/5, 1/5, 1/5), ×8, 34 cm⁻¹, 4.2 km/s, 1.2 ps, 4.1%; branch 3 at q = (2/5, 2/5, 0), ×12, 27 cm⁻¹, 1.9 km/s, 4.9 ps, 3.9%; branch 2 at q = (3/5, 1/5, 1/5), ×24, 31 cm⁻¹, 1.7 km/s, 3.4 ps, 3.8%. The modes nearest Γ also stand for the longer waves that the mesh misses, so their shares, and those of the lowest frequencies, depend on the mesh. The four-phonon rates are sampled at random, so the lifetime and share of a mode that is scattered mostly that way can be far off.", "It would be 34% higher without four-phonon scattering, 1% higher with one isotope of each element, and the same by relaxation times. Tunnelling between modes gives 61% of it, or 0.45 W/(m K), which is left out of the shares of the heat above. Our own correction for the longest sound waves, which phono3py's mesh samples poorly, gives 6% of the conductivity. In grains of 100 nm, whose walls scatter every phonon, it is 0.72 W/(m K), or 97% as much. That includes 0.45 W/(m K) of tunnelling, which was calculated again with the walls' scattering added to the modes' widths. Of the heat in those grains, tunnelling aside, half is carried below 44 cm⁻¹ and nine tenths below 245, and the lowest three branches carry 32%. Tunnelling isn't calculated again for the mean values without four-phonon scattering and with one isotope of each element, but is held at 0.45 W/(m K).", "By the fitted force constants, the lowest optical mode at Γ is 15 cm⁻¹, with 92% of its kinetic energy on Se (92% on Se2); and the lowest mode of the waves that double the cell, at L, is 29 cm⁻¹, with 92% of its kinetic energy on Se (92% on Se2). Under 40 cm⁻¹ the fit can be off by tens of cm⁻¹, and can hide a weak instability. A mode can be low because its atoms are heavy, so these shares needn't show which atom is held most loosely.", "At 600 K its phonons are strongly damped. Heat then also shifts their frequencies, which is left out, and can change the value by a third or more.", "A separate calculation of its harmonic spectrum, by frozen waves, found no imaginary mode at its own wavevectors."]}, "run_times": {"this_property": ["Drawing of randomly displaced supercells: 3 s on 4 vCPUs (Intel Xeon).", "r²SCAN single point, 28 runs: from 38 s (200 atoms, 2 k-points) to 4.2 min (250 atoms, 2×2×2 k-mesh) on 16 vCPUs, summing to 44 min.", "r²SCAN DFPT permittivity and Born charges with their ground state (50 atoms, 3×3×3 k-mesh, further k-points of its own for the field's response): 52 s on 16 vCPUs (AMD EPYC).", "phono3py and FourPhonon, phonon Boltzmann transport with three-phonon scattering and randomly sampled four-phonon processes, after a fit of force constants to given forces (50 atoms, 125 three-phonon q-points): 5.6 min on 16 vCPUs (AMD EPYC).", "Together these used 14 vCPU-hours."]}}